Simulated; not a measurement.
{"formula": "Ce3Nd4PmN8", "space_group": "R-3m", "property": "magnetic ground state among collinear orders", "method": {"name": "r²SCAN", "program": "our DFT code", "known_error": "On compounds of Ce, Yb and the actinides in our tests, it told rightly whether a magnet has a net moment or is an antiferromagnet in 29 of 41, and gave moments to 30 of 43 that have no magnetic order. Its competing phases and elements may have used any of our builds. Put on one zero, their energies agreed within 0.13 meV per atom in nine of ten, but about one magnetic run in fifty ended in another state."}, "notes": ["The moments are spins alone, and a site's is that within a sphere whose radius is about 0.4 of its atom's shortest bond.", "Nd and Pm are calculated as trivalent, with their 4f electrons held in the core, so those moments and levels are left out. Their PAW files are pslibrary's, regenerated with an added f projector that was set by agreement with VASP.", "r²SCAN leaves the 4f electron of trivalent Ce at the Fermi level, which can make an insulator a metal. A partly filled 4f shell has several states in r²SCAN, and a calculation can end in one that is up to 0.1 eV per atom above the lowest.", "r²SCAN can give a metal moments that are too large, or that the real one lacks, and can choose the wrong order.", "The moment on Ce is the spin alone, without the orbital moment, which opposes the spin and is usually larger."], "caution": "Some of these results are doubtful; see the notes after them.", "structure": {"cell": {"a": 7.227, "c": 17.711}, "sites": [["Ce", "9d", 0.5, 0, 0.5], ["Nd", "3a", 0, 0, 0], ["Nd", "9e", 0.5, 0, 0], ["Pm", "3b", 0, 0, 0.5], ["N", "6c", 0, 0, 0.2468], ["N", "18h", 0.1646, 0.8354, 0.0864]], "relaxed_in": "r²SCAN", "starting_structure": "a calculated one from the Alexandria database"}, "values": {"magnetic_order_without_the_4f_moments_of_Nd_and_Pm": "antiferromagnetic", "kind_of_order_is_decided_in_this_method": false, "net_moment_without_the_4f_moments_of_Nd_and_Pm_μB_per_formula_unit": 0.0, "site_moments_without_the_4f_moments_of_Nd_and_Pm_μB": {"Ce": [0.46, -0.46]}, "list_of_orders": [{"order": "parallel spins", "energy_meV_per_magnetic_atom": 0}, {"order": "the ground state's order (spins opposed in none of the Ce–Ce pairs at 3.61 Å and half at 6.26 Å)", "energy_meV_per_magnetic_atom": 0.0}, {"order": "spins opposed in 1/3 of the Ce–Ce pairs at 3.61 Å and half at 6.26 Å", "energy_meV_per_magnetic_atom": 7.8}, {"order": "spins opposed in 2/3 of the Ce–Ce pairs at 3.61 Å and half at 6.26 Å", "energy_meV_per_magnetic_atom": 15.1}]}, "ground_state": {"method": "r²SCAN", "program": "our DFT code", "energy_above_hull_meV_per_atom": 1}, "notes_on_the_results": {"notes": ["By their coarse meshes of k-points, the list's energies can be several meV off.", "The magnetic order is undecided, since the lowest states are too close to rank with confidence. One of them has a net moment of 1.7 μB per formula unit, and the values are for another. Spins are parallel out to 3.61 Å, and opposed in half of the Ce–Ce pairs at 6.26 Å and in half at 7.23 Å. The spins form alternating (001) layers, 5.9 Å apart.", "This is the lowest state found from eight collinear starts. The list's distances and energies, per Ce, are from rougher runs with fewer k-points, on the structure relaxed from parallel spins. With the full k-points, and relaxed only where that promised a gain, this state lies 0.6 meV per Ce below parallel spins. Relaxing this order promised next to no gain, so its structure is the one to which the parallel start relaxed. The list leaves out further states, from +16.4 up."]}}